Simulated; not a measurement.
{"formula": "HgInAsSe", "space_group": "R3m", "property": "point defect", "of": {"defect": "Hg on In's site"}, "method": {"name": "HSE06 supercell at one k-point, with the atoms held where r²SCAN+rVV10 left them after a search in PBEsol, and corrected for its size", "program": "VASP 6.6.1, with our DFT code for the band gap and the permittivities, and pydefect 0.10.1 for the correction", "known_error": "This sort of defect wasn't checked systematically, but donors' levels deeper than 0.1 eV were 0.3 eV from measured ones on average, and anion vacancies' 0.5 eV; those tests had no host whose gap r²SCAN closes."}, "notes": ["Charges from +1 to −1 were calculated, in a supercell of 48 atoms whose images lie 11.4 Å apart. There, at one mean-value k-point, away from Γ, VASP relaxed nine defect structures with PBEsol, and then, with r²SCAN+rVV10, the best at each charge that the defect held. A relaxation stops, often at its first step in the second functional, once it is predicted to gain under 4 meV more in the first or 8 meV in the second, and that gain is counted. One that runs out of steps may have up to 50 meV left. The size correction (after Kumagai and Oba) uses a static permittivity of 16.0 to 18.5 by axis, from our DFT code's perturbation theory with r²SCAN. That functional gives this crystal next to no gap, so the permittivity is a rough one, from a coarse k-mesh that avoids the points of high symmetry.", "A shallow level's depth isn't the hybrid's own, since the model takes its mass and permittivity from the study in r²SCAN."], "caution": "Some of these results are doubtful; see the notes after them.", "structure": {"cell": {"a": 4.311, "c": 21.274}, "sites": [["Hg", "3a", 0, 0, 0], ["In", "3a", 0, 0, 0.4926], ["As", "3a", 0, 0, 0.1207], ["Se", "3a", 0, 0, 0.6159]], "relaxed_in": "r²SCAN+rVV10", "starting_structure": "a calculated one, made by putting other elements into a structure from the Materials Project or the Crystallography Open Database and relaxing it with the learned potential PET-OMat"}, "values": {"host_band_gap_eV": 0.2, "stable_charges": [0, -1], "transition_levels": [{"charges": "0/-1", "above_valence_band_eV": 0.02, "below_conduction_band_eV": 0.18, "kind": "shallow acceptor"}]}, "ground_state": {"method": "r²SCAN+rVV10", "program": "our DFT code", "energy_above_hull_meV_per_atom": 24, "magnetic_order": "none"}, "notes_on_the_results": {"notes": ["VASP then ran HSE06 on two of the defect's structures and on the perfect cell, with the atoms held. Those are the states that were stable in r²SCAN or might become so, and the hybrid hasn't tested any other charge. The valence-band top is the perfect cell's highest level, moved by r²SCAN's step from its k-point to the true top, and the gap of 0.2 eV is HSE06's by our DFT code. Spin–orbit coupling is left out, and may narrow that gap by up to a few tenths of an eV.", "As the Fermi level rises through the gap, the defect's charge goes from 0 to −1. (0/−1) is shallow: no deeper state of its hole was found, and a hydrogen-like model with a calculated band mass of 0.55 free-electron masses binds it by roughly 0.024 eV. No positive state was found to be stable in the gap.", "Counting from the valence-band top, the study from r²SCAN+rVV10's energies, in the same gap, has (0/−1) shallow, about 0.024 eV from the valence-band top by a hydrogen-like model.", "At a charge of −1, it has 3 As at 2.60 Å and 1 Se at 2.74 Å, where In had 3 As at 2.62 Å and 1 Se at 2.62 Å.", "In HSE06 some of the charge is in a band at a charge of 0, so that state is left out.", "These further numbers aren't settled. A state at a charge of 0 isn't counted, since some of the charge is in a band. If it is counted, then by HSE06's own states, at 0 and −1, (0/−1) lies 0.07 eV below the conduction-band bottom. The energy of so spread a hole depends on the cell. At its one k-point, the perfect crystal's highest filled level lies 0.18 eV below the valence-band top, and the hole gains up to 0.10 eV by exchange with itself.", "With so narrow a gap in r²SCAN the bands are far from parabolic, so the band mass is rough, and so is a shallow level's depth. Only the nearest neighbours are listed, so longer bonds may be left out.", "In r²SCAN+rVV10 the crystal's bands meet or nearly do, so its step to the valence-band top is rough.", "The remaining notes are on the crystal's structure and ground state.", "The ground state's bands, in r²SCAN+rVV10, touch or overlap only slightly, and that functional can close a real gap."]}, "run_times": {"this_property": ["Our DFT code, r²SCAN single point, 2 runs (4 atoms): 4 s (108 k-points) and 31 s (2,048 k-points) on 4 vCPUs (AMD EPYC).", "Our DFT code, r²SCAN single point with band energies, 2 runs (4 atoms, 500 k-points): 13 s (bands at 3 k-points) and 22 s (bands at 213 k-points) on 4 vCPUs (AMD EPYC).", "Our DFT code, r²SCAN single point with band energies (4 atoms, 500 k-points, bands at 663 k-points): 14 s on 16 vCPUs (AMD EPYC).", "Our DFT code, HSE06 single point (4 atoms, 196 k-points): 37 s on 16 vCPUs (AMD EPYC).", "Our DFT code, HSE06 single point with band energies, 2 runs (4 atoms, 196 k-points, bands at 3 k-points): 47 to 57 s each on 16 vCPUs (AMD EPYC).", "Our DFT code, r²SCAN single point with band energies (4 atoms, 196 k-points, bands at 4 k-points): 4 s on 4 vCPUs (AMD EPYC).", "Our DFT code, r²SCAN DFPT permittivity and Born charges with their ground state (4 atoms, 64 k-points): 82 s on 4 vCPUs (AMD EPYC).", "Our DFT code, r²SCAN DFPT Γ-point phonons with their ground state (4 atoms, 64 k-points): 3.2 min on 4 vCPUs (AMD EPYC).", "pydefect, finite-size charge corrections, 9 runs: 2 to 5 s each on 4 vCPUs (AMD EPYC), summing to 24 s.", "Its runs, timed or not, include those on the perfect crystal, and the semilocal search for the defect's structures."]}}